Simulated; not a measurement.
{"material": "amorphous La₀.₅Ta₀.₅O₁.₇₁N₀.₁₉ on InGaAs₂", "family": "amorphous insulators on silicon, germanium and other cubic channels", "design": {"channel": "InGaAs2", "host": "Ta", "guest": "La", "share": 0.5, "nitrogen": 0.1}, "what": "one cell of amorphous La₀.₅Ta₀.₅O₁.₇₁N₀.₁₉", "formula": "La16Ta16N6O55", "method": "Quenched from the melt with the learned potential PET-MAD, which also gave the vibrations, and relaxed with its cell in r²SCAN (our DFT code). The gap with vibrations is from one snapshot, so its difference from the gap at rest is noisy. A gap is at Γ. It passes over one filled level for every 20 anions, and up to as many empty ones that are spread over fewer than ten atoms. The optical permittivity is from r²SCAN in VASP.", "check_against_measurements": {"summary": "This method failed its check, against internal photoemission from one group on 12 channels and photoemission from seven groups on silicon. Between channels, a change in the insulator's conduction edge over the channel's valence edge was 0.68 eV off (root mean square), where 0.5 was allowed and predicting no change gives 0.70. A change of insulator was 0.69 eV off for electrons, against 0.64, and 0.87 for holes, against 0.92. Without silica, both were about twice as far off as predicting no change. Against internal photoemission, the conduction edges of insulators other than silica lay 0.5 eV too low on silicon, on average, and 0.5 eV too high on germanium. Barriers for holes were 0.7 eV too high on average, and Al₂O₃'s and HfO₂'s on silicon 0.9 to 2.3 eV too high. Nine of the alloy channels weren't compared, SiGe among them. The channel's gap, which the barrier for electrons subtracts, is unchecked, as are the density, the permittivity and the bonds.", "properties": {}}, "caveats": ["By our own rule, a cell is partly crystallised if its cations' strongest Bragg peak is over half a perfect crystal's. Glassy ones have 0.15 to 0.4 of it, and some lie between.", "The hybrid's gaps of these glasses can miss those of real films by about 2 eV either way. Silica's is 9.9 eV against a measured 8.9 (Afanas'ev and Stesmans, 2000)."], "quench_ps": 13.8, "partly_crystallised": false, "density_g_cm3": 6.554, "optical_permittivity_zz": 3.979, "gap_ev": {"r2scan": 3.984, "hse06": 4.957, "dielectric_dependent_pbe0": 5.726, "dielectric_dependent_pbe0_with_vibrations": 5.292}, "cations": {"La": {"anions_around": 7.062, "median_bond_angstrom": 2.497}, "Ta": {"anions_around": 5.125, "median_bond_angstrom": 1.93}}, "largest_force_left_ev_angstrom": 0.058, "structure_from_learned_potential": {"lattice_angstrom": [[11.502, 0.0, 0.0], [0.0, 11.502, 0.0], [0.0, 0.0, 11.502]], "sites_fractional": [["O", 0.9291, 0.9187, 0.4222], ["La", 0.1913, 0.8729, 0.1029], ["O", 0.8952, 0.4643, 0.603], ["O", 0.7699, 0.3277, 0.9208], ["O", 0.9038, 0.3118, 0.1548], ["O", 0.259, 0.0688, 0.0345], ["O", 0.3814, 0.3865, 0.5068], ["O", 0.0444, 0.2409, 0.9534], ["La", 0.9255, 0.093, 0.5535], ["Ta", 0.3251, 0.6148, 0.0792], ["Ta", 0.5247, 0.8024, 0.0537], ["Ta", 0.065, 0.3195, 0.0928], ["O", 0.5621, 0.2658, 0.3608], ["O", 0.4808, 0.3172, 0.995], ["O", 0.0279, 0.4652, 0.0255], ["Ta", 0.4328, 0.2245, 0.4695], ["Ta", 0.2265, 0.3314, 0.6252], ["La", 0.6585, 0.5384, 0.928], ["O", 0.2263, 0.3127, 0.1298], ["O", 0.3768, 0.527, 0.2055], ["O", 0.2992, 0.4958, 0.9693], ["O", 0.8484, 0.5371, 0.8093], ["O", 0.8256, 0.7313, 0.2724], ["La", 0.9279, 0.3485, 0.7922], ["O", 0.0309, 0.612, 0.4436], ["Ta", 0.3818, 0.3899, 0.8652], ["Ta", 0.2696, 0.1399, 0.1938], ["La", 0.8243, 0.856, 0.0978], ["O", 0.6666, 0.5059, 0.5816], ["N", 0.2928, 0.4409, 0.7266], ["O", 0.6534, 0.1794, 0.1193], ["O", 0.8812, 0.7792, 0.7695], ["La", 0.2484, 0.4588, 0.3525], ["La", 0.6226, 0.0549, 0.304], ["O", 0.4381, 0.7555, 0.7095], ["La", 0.1748, 0.1133, 0.8438], ["N", 0.6886, 0.4343, 0.1283], ["N", 0.2258, 0.0009, 0.2684], ["La", 0.8949, 0.5459, 0.1904], ["O", 0.0762, 0.1614, 0.1872], ["O", 0.4885, 0.637, 0.0154], ["O", 0.6801, 0.8807, 0.4099], ["O", 0.4341, 0.1342, 0.1687], ["Ta", 0.7871, 0.5884, 0.6579], ["Ta", 0.8169, 0.8041, 0.4157], ["O", 0.3206, 0.2491, 0.3308], ["O", 0.2709, 0.95, 0.7538], ["N", 0.1337, 0.4118, 0.5183], ["O", 0.5768, 0.0607, 0.7762], ["O", 0.1034, 0.2604, 0.7118], ["Ta", 0.6698, 0.1252, 0.6569], ["O", 0.3774, 0.7777, 0.1375], ["Ta", 0.9253, 0.9233, 0.8205], ["La", 0.7197, 0.3427, 0.4733], ["O", 0.8212, 0.7104, 0.5514], ["O", 0.0076, 0.0369, 0.734], ["O", 0.8535, 0.0697, 0.2627], ["N", 0.4663, 0.8934, 0.9255], ["O", 0.8021, 0.9645, 0.9166], ["O", 0.7848, 0.2341, 0.6887], ["O", 0.2864, 0.6143, 0.5029], ["La", 0.0423, 0.6491, 0.9059], ["Ta", 0.9798, 0.4319, 0.4444], ["O", 0.6685, 0.7599, 0.976], ["O", 0.61, 0.9001, 0.1538], ["La", 0.458, 0.5498, 0.6368], ["La", 0.6524, 0.8542, 0.7854], ["La", 0.2534, 0.9903, 0.4757], ["N", 0.5151, 0.4601, 0.8067], ["La", 0.4805, 0.1198, 0.9614], ["O", 0.1545, 0.8263, 0.5344], ["O", 0.2973, 0.1803, 0.5702], ["O", 0.257, 0.7383, 0.9197], ["Ta", 0.7586, 0.2975, 0.0793], ["O", 0.5494, 0.2317, 0.5953], ["O", 0.1725, 0.6585, 0.1179], ["Ta", 0.0097, 0.0395, 0.2806], ["O", 0.3466, 0.2225, 0.8372], ["O", 0.0525, 0.4281, 0.2874], ["O", 0.8327, 0.4809, 0.3729], ["O", 0.7744, 0.9879, 0.6773], ["O", 0.0395, 0.8824, 0.9283], ["La", 0.4907, 0.3481, 0.1839], ["O", 0.0784, 0.0847, 0.4283], ["O", 0.0103, 0.9055, 0.1855], ["Ta", 0.1407, 0.6681, 0.5522], ["O", 0.6619, 0.6575, 0.7443], ["O", 0.9175, 0.2806, 0.4635], ["O", 0.7169, 0.1171, 0.4937], ["O", 0.1027, 0.6415, 0.7065], ["O", 0.9006, 0.6833, 0.0406], ["Ta", 0.3497, 0.8288, 0.8205], ["O", 0.4494, 0.0633, 0.4323]]}, "structure_after_r2scan": {"lattice_angstrom": [[11.459, -0.098, -0.501], [-0.098, 11.542, -0.095], [-0.501, -0.095, 11.673]], "sites_fractional": [["O", 0.9104, 0.9038, 0.459], ["La", 0.195, 0.8732, 0.1007], ["O", 0.9037, 0.4749, 0.6189], ["O", 0.7635, 0.3362, 0.9184], ["O", 0.9133, 0.3266, 0.1463], ["O", 0.2536, 0.0706, 0.0297], ["O", 0.4285, 0.4054, 0.4814], ["O", 0.0221, 0.2154, 0.9424], ["La", 0.9271, 0.0908, 0.5459], ["Ta", 0.3236, 0.6163, 0.0829], ["Ta", 0.5171, 0.805, 0.054], ["Ta", 0.0574, 0.3092, 0.0695], ["O", 0.5739, 0.2675, 0.3565], ["O", 0.4564, 0.3087, 0.9959], ["O", 0.0324, 0.4458, 0.9864], ["Ta", 0.4475, 0.2405, 0.4631], ["Ta", 0.221, 0.3096, 0.6372], ["La", 0.6709, 0.5539, 0.9343], ["O", 0.2189, 0.3111, 0.1189], ["O", 0.371, 0.5212, 0.2068], ["O", 0.2942, 0.5013, 0.9636], ["O", 0.855, 0.5408, 0.8227], ["O", 0.8169, 0.7345, 0.2735], ["La", 0.9251, 0.3512, 0.7969], ["O", 0.0352, 0.6136, 0.5041], ["Ta", 0.3741, 0.3974, 0.8653], ["Ta", 0.2748, 0.1486, 0.1841], ["La", 0.8205, 0.8559, 0.0989], ["O", 0.6726, 0.4927, 0.6121], ["N", 0.2933, 0.4393, 0.7149], ["O", 0.6521, 0.1851, 0.1051], ["O", 0.8987, 0.7494, 0.7482], ["La", 0.2518, 0.4548, 0.3556], ["La", 0.6202, 0.0597, 0.2997], ["O", 0.4315, 0.7551, 0.717], ["La", 0.1606, 0.1007, 0.8407], ["N", 0.6931, 0.4383, 0.1234], ["N", 0.2275, 0.0145, 0.2609], ["La", 0.8837, 0.5475, 0.2114], ["O", 0.0725, 0.1655, 0.1771], ["O", 0.4885, 0.6352, 0.0339], ["O", 0.6589, 0.8812, 0.3953], ["O", 0.4373, 0.1385, 0.1669], ["Ta", 0.7919, 0.5989, 0.6721], ["Ta", 0.7928, 0.8004, 0.4183], ["O", 0.325, 0.2568, 0.322], ["O", 0.2646, 0.9506, 0.757], ["N", 0.1442, 0.3835, 0.5116], ["O", 0.5754, 0.0665, 0.7728], ["O", 0.0886, 0.2479, 0.7062], ["Ta", 0.6753, 0.1129, 0.6568], ["O", 0.3793, 0.7789, 0.1448], ["Ta", 0.9138, 0.9023, 0.8033], ["La", 0.7262, 0.346, 0.4918], ["O", 0.781, 0.6952, 0.5386], ["O", 0.9974, 0.0157, 0.7278], ["O", 0.8611, 0.0572, 0.2628], ["N", 0.4495, 0.8866, 0.9252], ["O", 0.8022, 0.9344, 0.9068], ["O", 0.7967, 0.2151, 0.6989], ["O", 0.296, 0.6094, 0.5036], ["La", 0.0325, 0.6479, 0.9239], ["Ta", 0.9865, 0.4421, 0.4678], ["O", 0.6572, 0.7629, 0.9779], ["O", 0.6127, 0.9126, 0.1447], ["La", 0.4695, 0.5476, 0.6444], ["La", 0.6181, 0.8571, 0.7936], ["La", 0.2722, 0.004, 0.4639], ["N", 0.5105, 0.4682, 0.8263], ["La", 0.4714, 0.1167, 0.9535], ["O", 0.1827, 0.8298, 0.4918], ["O", 0.3147, 0.1965, 0.5589], ["O", 0.2547, 0.7393, 0.9391], ["Ta", 0.7579, 0.303, 0.0716], ["O", 0.5644, 0.2331, 0.5934], ["O", 0.169, 0.6558, 0.1155], ["Ta", 0.0223, 0.0446, 0.2688], ["O", 0.3232, 0.228, 0.8192], ["O", 0.0467, 0.4679, 0.3163], ["O", 0.8314, 0.4791, 0.3847], ["O", 0.7619, 0.9675, 0.6811], ["O", 0.0353, 0.8748, 0.9202], ["La", 0.5008, 0.3572, 0.1802], ["O", 0.0788, 0.0751, 0.4243], ["O", 0.0159, 0.9035, 0.1832], ["Ta", 0.1731, 0.6891, 0.5578], ["O", 0.6638, 0.6637, 0.7486], ["O", 0.9186, 0.2882, 0.4813], ["O", 0.7198, 0.111, 0.4974], ["O", 0.1887, 0.7122, 0.7187], ["O", 0.8915, 0.673, 0.0463], ["Ta", 0.3175, 0.81, 0.8093], ["O", 0.4577, 0.0748, 0.4247]]}, "run_times": ["r²SCAN and HSE06 on the channel's crystal in our DFT code (8 atoms): 279 s on 16 vCPUs (AMD EPYC).", "melt, quench and vibrations of the glass with PET-MAD, 6 runs (93 atoms): 976 to 1,586 s each on 4 vCPUs (Intel Xeon).", "r²SCAN relaxation of the glass in our DFT code, 6 runs (93 atoms): 315 to 918 s each on 16 vCPUs (Intel Xeon).", "levels of the glass in our DFT code, once with HSE06 and twice with dielectric-dependent PBE0, 6 runs (93 atoms): 209 to 682 s each on 16 vCPUs (AMD EPYC, Intel Xeon).", "melt and quench of the insulator on the channel with PET-MAD, 10 runs (233 atoms): 762 to 1,002 s each on 16 vCPUs (AMD EPYC, Intel Xeon).", "r²SCAN relaxation of the stack in our DFT code, 10 runs (233 atoms): 373 to 874 s each on 16 vCPUs (Intel Xeon)."]}